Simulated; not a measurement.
{"formula": "HgPdF4", "space_group": "P2_1/c", "property": "band gap", "method": {"name": "HSE06, without phonons or spin–orbit coupling", "program": "dft", "known_error": "In our one test on a magnet of a 4d or 5d metal HSE06's gap was about 2 eV wider than the measured one, and in 44 magnetic insulators of 3d metals it missed by 0.7 eV on average."}, "notes": ["Excitations within a partly filled d shell can absorb light far below this gap.", "Spin–orbit coupling, which is left out, may change this gap.", "The remaining notes are on the crystal's structure and ground state.", "r²SCAN can choose the wrong magnetic order, or give one to a crystal that really has none."], "values": {"band_gap_eV": 2.51, "gap_type": "direct", "valence_top_at": "Γ", "conduction_bottom_at": "Γ", "least_direct_gap_eV": 2.51, "band_gap_with_spin_orbit_eV": null}, "structure": {"cell": {"a": 5.493, "b": 5.458, "c": 5.58, "beta": 92.07}, "sites": [["Hg", "2a", 0, 0, 0], ["Pd", "2d", 0.5, 0, 0.5], ["F", "4e", 0.1673, 0.1689, 0.3652], ["F", "4e", 0.3429, 0.6891, 0.3009]], "relaxed_in": "r²SCAN", "starting_structure": "a calculated one from the Materials Project"}, "ground_state": {"method": "r²SCAN", "program": "dft", "energy_above_hull_meV_per_atom": 14, "band_gap_eV": 1.06, "band_gap_with_spin_orbit_eV": 0.95, "magnetic_order": "antiferromagnetic"}, "notes_on_the_results": {"notes": ["HSE06 with spin–orbit coupling isn't set up here for magnets. The change that the coupling makes in r²SCAN would leave a gap of 2.40 eV, but what it does to this partly filled shell there needn't hold in HSE06."]}, "run_times": {"this_property": ["HSE06 single point with band energies (12 atoms, 54 k-points, bands at 7 k-points, spin-polarised): 37 s on 16 vCPUs (Intel Xeon)."]}}